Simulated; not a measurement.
{"formula": "Pa2PuS6", "space_group": "C2/m", "property": "Bader charges", "method": {"name": "r²SCAN+rVV10, with Bader's analysis of the density", "program": "our DFT code", "known_error": "In our tests on over 100 crystals, our DFT code's and VASP's mean charges of an element differed by 0.01 e in the median, and by about 0.3 e at most, in perchlorates, where our DFT code's match a calculation with all the electrons."}, "notes": ["A Bader charge is not an oxidation state: in a salt it's usually smaller, and in an alloy it also counts how the atoms share the space.", "Our own script averages the atoms' charges, and gives any maximum of the density on a bond between two like atoms of a non-metal or metalloid to those atoms.", "Electrons between the atoms, as in an electride, count as an atom's unless the density has a maximum there.", "The values leave out spin–orbit coupling.", "The remaining notes are on the crystal's structure and ground state.", "Few compounds of Pa have been made, so a missing competing phase is likelier than usual.", "A partly filled 5f shell has several states in r²SCAN, and a calculation can end in one that is up to 0.1 eV per atom above the lowest, with another gap and another ranking of the magnetic orders.", "The ground state's moments on protactinium and plutonium are the spins alone, without the orbital moments that spin–orbit coupling brings. The real moments on protactinium and plutonium, and their order, may be quite different, or they may vanish.", "r²SCAN puts the filled 5f levels of protactinium and plutonium too high and the empty ones too low, which can close a gap, and then makes its magnetic order unreliable.", "r²SCAN+rVV10 can give a metal moments that are too large, or that the real one lacks, and can choose the wrong order."], "caution": "The crystal's structure or ground state is in some doubt; see the notes after the results.", "values": {"mean_charges_e": {"Pa": 2.3, "Pu": 1.84, "S": -1.07}, "mean_basin_volumes_Å3": {"Pa": 19.8, "Pu": 20.9, "S": 31.6}}, "structure": {"cell": {"a": 13.462, "b": 4.083, "c": 9.194, "beta": 98.23}, "sites": [["Pa", "4i", 0.3365, 0, 0.6671], ["Pu", "2a", 0, 0, 0], ["S", "4i", 0.0333, 0, 0.3098], ["S", "4i", 0.2994, 0, 0.3661], ["S", "4i", 0.3599, 0, 0.9529]], "relaxed_in": "r²SCAN+rVV10", "starting_structure": "a calculated one from the Alexandria database"}, "ground_state": {"method": "r²SCAN+rVV10", "program": "our DFT code", "energy_above_hull_meV_per_atom": 134, "magnetic_order": "ferromagnetic", "kind_of_order_is_decided_in_this_method": false}, "notes_on_the_results": {"notes": ["The remaining notes are on the crystal's structure and ground state.", "The magnetic order is undecided, since the lowest states are too close to rank with confidence."]}, "run_times": {"this_property": ["Our DFT code, r²SCAN+rVV10 single point with Bader charges (9 atoms, 384 k-points, spin-polarised): 8.5 min on 16 vCPUs (Intel Xeon)."]}}